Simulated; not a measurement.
{"formula": "Co3Pd3Pt2", "space_group": "Cmmm", "property": "electric field gradients and quadrupole couplings", "method": {"name": "r²SCAN", "program": "our DFT code", "known_error": "These runs use our DFT code's usual PAW data, as the ground state did."}, "notes": ["The gradients are for atoms at rest. Vzz is the tensor's principal value of largest size. A coupling is the size of eQVzz/h, for the isotope's tabulated quadrupole moment Q (Stone, IAEA, INDC(NDS)-0833, 2021). A site's number counts its element's sites in the structure's order.", "Spin–orbit coupling is left out, which can move the gradients at and beside Pt. In our tests it moved some heavy elements' by next to nothing, and Bi's in Bi₂Se₃ by over half.", "We haven't compared a gradient at Pt with measurement, so the known error doesn't cover it.", "The gradients are those of the magnetic state, whose order, uneven filling of the orbitals or slight distortion can give a site a gradient or an asymmetry that the structure's symmetry forbids. Where it makes a site's atoms differ, the largest is given. An NQR line leaves out the hyperfine field of that order, which would split it.", "The remaining notes are on the crystal's structure and ground state.", "r²SCAN puts the magnetic metals Cr, Fe and Co too low in energy beside many of their compounds, so one that has been made can seem unstable, most of all where that element is among its competing phases.", "r²SCAN can give a metal moments that are too large, or that the real one lacks, and can choose the wrong order."], "caution": "Some of these results are doubtful; see the notes after them.", "values": {"sites": {"Co1": {"Vzz_1e21_V_per_m2": 3.8, "asymmetry": 0.22, "isotope": "59Co", "quadrupole_coupling_size_MHz": 38.6, "highest_NQR_line_MHz": 8.24}, "Co2": {"Vzz_1e21_V_per_m2": 4.88, "asymmetry": 0.16, "isotope": "59Co", "quadrupole_coupling_size_MHz": 49.6, "highest_NQR_line_MHz": 10.6}, "Pd1": {"Vzz_1e21_V_per_m2": -2.08, "asymmetry": 0.5, "isotope": "105Pd", "quadrupole_coupling_size_MHz": 33.2, "highest_NQR_line_MHz": 9.53}, "Pd2": {"Vzz_1e21_V_per_m2": 1.52, "asymmetry": 0.14, "isotope": "105Pd", "quadrupole_coupling_size_MHz": 24.2, "highest_NQR_line_MHz": 7.23}, "Pt": {"Vzz_1e21_V_per_m2": -4.51, "asymmetry": 0.79, "Vzz_axis": "at 85° to its shortest bond (to Co)"}}}, "structure": {"cell": {"a": 7.608, "b": 7.812, "c": 3.717}, "sites": [["Co", "2a", 0, 0, 0], ["Co", "4j", 0, 0.2468, 0.5], ["Pd", "2b", 0.5, 0, 0], ["Pd", "4h", 0.2384, 0, 0.5], ["Pt", "4e", 0.25, 0.25, 0]], "relaxed_in": "r²SCAN", "starting_structure": "a calculated one from the Open Quantum Materials Database"}, "ground_state": {"method": "r²SCAN", "program": "our DFT code", "energy_above_hull_meV_per_atom": 33, "magnetic_order": "ferromagnetic"}, "notes_on_the_results": {"notes": ["At Pt, a coarser mesh of k-points changes the gradient by 9%.", "By Löwdin's projections in our DFT code, Pt's d orbitals hold 9.06 electrons, and dxy + dx²−y² − (dxz + dyz)/2 − dz² is +0.01, with z along the axis of Vzz. These counts move charge from anions to cations, so they compare only between sites with like neighbours, and to about 0.03 electron. A positive imbalance makes Vzz more positive, but uneven p orbitals, which aren't counted, often outweigh it.", "The gradient at Pd1, Pd2 and Pt is what is left of large parts that cancel. In our repeats of gradients over 0.3 × 10²¹ V/m² that passed our other checks, our DFT code's and VASP's sizes differed by over a quarter at 3 of 36 sites of Pd.", "At Co1, Co2, Pd1 and Pd2, a coarser mesh of k-points may change the gradient by up to a quarter, or by 0.04 × 10²¹ V/m² where it is small."]}, "run_times": {"this_property": ["Our DFT code, r²SCAN single point with electric field gradients (8 atoms, 3,584 k-points, spin-polarised): 3.2 min on 16 vCPUs (Intel Xeon).", "Our DFT code, r²SCAN single point with electric field gradients on a coarser k-mesh as a check (8 atoms, 1,728 k-points, spin-polarised): 81 s on 16 vCPUs (Intel Xeon).", "Our DFT code, r²SCAN single point (8 atoms, 800 k-points, spin-polarised): 48 s on 16 vCPUs (AMD EPYC).", "Together these used 86 vCPU-minutes."]}}